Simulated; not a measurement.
{"formula": "Rb2TcIBr5", "space_group": "I4mm", "property": "Bader charges", "method": {"name": "r²SCAN+rVV10, with Bader's analysis of the density", "program": "our DFT code", "known_error": "In our tests on over 100 crystals, our DFT code's and VASP's mean charges of an element differed by 0.01 e in the median, and by about 0.3 e at most, in perchlorates, where our DFT code's match a calculation with all the electrons."}, "notes": ["A Bader charge is not an oxidation state: in a salt it's usually smaller, and in an alloy it also counts how the atoms share the space.", "Our own script averages the atoms' charges, and gives any maximum of the density on a bond between two like atoms of a non-metal or metalloid to those atoms.", "The values leave out spin–orbit coupling.", "The remaining notes are on the crystal's structure and ground state.", "Without a U, the gap in r²SCAN+rVV10 of a compound with moments on an open d shell can be several times too narrow.", "With spin–orbit coupling a gap in r²SCAN+rVV10 is usually too narrow, so it needn't be nearer the real one than the gap without.", "r²SCAN+rVV10 can choose the wrong magnetic order, or give one to a crystal that really has none."], "structure": {"cell": {"a": 7.469, "c": 10.618}, "sites": [["Rb", "4b", 0, 0.5, 0], ["Tc", "2a", 0, 0, 0.2485], ["I", "2a", 0, 0, 0.5042], ["Br", "2a", 0, 0, 0.0092], ["Br", "8c", 0.2385, 0.2385, 0.2506]], "relaxed_in": "r²SCAN+rVV10", "starting_structure": "a calculated one from the Alexandria database"}, "values": {"mean_charges_e": {"Rb": 0.86, "Tc": 1.36, "I": -0.41, "Br": -0.54}, "mean_basin_volumes_Å3": {"Rb": 28.7, "Tc": 14.1, "I": 42.7, "Br": 36.4}}, "ground_state": {"method": "r²SCAN+rVV10", "program": "our DFT code", "energy_above_hull_meV_per_atom": 8, "magnetic_order": "antiferromagnetic"}, "run_times": {"this_property": ["Our DFT code, r²SCAN+rVV10 single point with Bader charges (18 atoms, 64 k-points, spin-polarised): 78 s on 16 vCPUs (Intel Xeon)."]}}